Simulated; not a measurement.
{"formula": "Na2InUTe4", "space_group": "P2/m", "property": "relaxed structure and formation energy", "method": {"name": "r²SCAN+rVV10", "program": "dft", "known_error": "On compounds of Pa to Cm in our tests, with or without rVV10, it missed over 50 measured formation enthalpies by 0.07 to 0.08 eV per atom and 147 volumes by 2.2% on average. Its competing phases and elements may have used any of our builds. Put on one zero, their energies agreed within 0.13 meV per atom in nine of ten, but about one magnetic run in fifty ended in another state."}, "notes": ["A learned potential took the relaxation's first steps, and DFT finished it. No distortion of lower symmetry was looked for, except any that an order of spins or orbitals brings, so the crystal may be unstable against one.", "The values with spin–orbit coupling rest on a further run, with no atom moved and the spins started along c. All the others leave it out. With Pa to Cm we haven't tested the coupling's effect on the formation energy against measurement, and it can differ much between functionals and between programs.", "The hull is built from a list of measured and predicted phases of these elements, in the same method. Most of those were relaxed by a learned potential and then loosely by DFT, which in a few left the potential's cell as it was.", "In our tests the cohesive energies of Th to Cm missed by up to 1 eV per atom.", "The states at the Fermi level are averaged over about 0.1 eV.", "A label such as Na1 counts that element's sites, in the structure's order.", "The formation energy is relative to bcc Na, fcc In, α-U and trigonal Te.", "Our list of phases has no other structure of this formula, so none was compared.", "A partly filled 5f shell has several states in r²SCAN, and a calculation can end in one that is up to 0.1 eV per atom above the lowest, with another gap and another ranking of the magnetic orders. In our tests, r²SCAN's volumes for metals with moments on uranium ran from 4% too small to 7% too large.", "The moments on uranium are the spins alone, without the orbital moment, which opposes the spin and is usually as large or larger. The real moments on uranium, and their order, may be quite different, and in many such metals they vanish.", "Uranium has no stable isotope, so this crystal is radioactive.", "r²SCAN+rVV10 can give a metal moments that are too large, or that the real one lacks, and can choose the wrong order."], "caution": "Some of these results are doubtful; see the notes after them.", "values": {"formation_energy_eV_per_atom": -0.918, "energy_above_hull_meV_per_atom": 35, "cohesive_energy_eV_per_atom": 3.53, "band_gap_eV": 0.0, "states_at_fermi_level_per_eV_per_atom": 0.2, "unenhanced_sommerfeld_coefficient_mJ_per_K2_per_mol_of_atoms": 0.47, "density_g_per_cm3": 6.02, "volume_Å3_per_atom": 31.37, "magnetic_order": "antiferromagnetic", "kind_of_order_is_decided_in_this_method": false, "net_moment_μB_per_formula_unit": 0.0, "formation_energy_with_spin_orbit_eV_per_atom": -0.908, "band_gap_with_spin_orbit_eV": 0.0, "states_at_fermi_level_with_spin_orbit_per_eV_per_atom": 0.24, "dimensions_of_bonding": 3, "is_polar": false, "nearest_neighbours_Å": {"In–Te": 3.03, "U–Te": 3.1, "Na–Te": 3.18}, "neighbours": {"Na1": "6 Te (4 at 3.18 and 2 at 3.23 Å) [NaTe₆ octahedron, angles 86 to 94°]", "Na2": "6 Te (2 at 3.23 and 4 at 3.26 Å) [NaTe₆ octahedron, angles 83 to 97°]", "In": "6 Te (4 at 3.03 and 2 at 3.14 Å) [InTe₆ octahedron]", "U": "6 Te (4 at 3.10 and 2 at 3.14 Å) [UTe₆ octahedron]", "Te1": "2 In at 3.03 Å, 1 U at 3.14 Å and 3 Na (1 at 3.23 and 2 at 3.26 Å)", "Te2": "2 U at 3.10 Å, 1 In at 3.14 Å and 3 Na (2 at 3.18 and 1 at 3.23 Å)"}, "lowest_mixture_of_other_formulas": [{"formula": "Na2UTe3", "space_group": "C2/m", "share_of_atoms": 0.75, "formation_energy_eV_per_atom": -1.124, "structure_is_by_analogy": true}, {"formula": "InTe", "space_group": "R3m", "share_of_atoms": 0.25, "formation_energy_eV_per_atom": -0.439, "structure_is_by_analogy": true}], "energy_above_that_mixture_meV_per_atom": 35}, "structure": {"cell": {"a": 7.862, "b": 4.338, "c": 7.781, "beta": 108.98}, "sites": [["Na", "1a", 0, 0, 0], ["Na", "1f", 0, 0.5, 0.5], ["In", "1e", 0.5, 0.5, 0], ["U", "1g", 0.5, 0, 0.5], ["Te", "2m", 0.271, 0, 0.7644], ["Te", "2n", 0.2588, 0.5, 0.2523]], "relaxed_in": "r²SCAN+rVV10", "before_relaxation": {"source": "a calculated one from the Alexandria database", "space_group": "P2/m", "cell": {"a": 7.789, "b": 4.434, "c": 7.978, "beta": 108.8}, "sites": [["Na", "1a", 0, 0, 0], ["Na", "1f", 0, 0.5, 0.5], ["In", "1e", 0.5, 0.5, 0], ["U", "1g", 0.5, 0, 0.5], ["Te", "2m", 0.2732, 0, 0.7457], ["Te", "2n", 0.2686, 0.5, 0.2622]]}}, "notes_on_the_results": {"notes": ["Through its 6 Te, Na1 shares edges with 6 Na, 4 In and 2 U, and corners with 6 U. Through its 6 Te, Na2 shares edges with 6 Na, 2 In and 4 U, and corners with 6 In. Through its 6 Te, In shares edges with 6 Na, 2 In and 4 U, and corners with 6 Na. Through its 6 Te, U shares edges with 6 Na, 4 In and 2 U, and corners with 6 Na.", "The magnetic order is undecided, since the lowest states are too close to rank with confidence.", "Its electrons could fill whole bands, but these overlap the next by at least 0.78 eV. DFT can miss strong correlation in the 5f bands of uranium, so the real states at the Fermi level may be quite different."]}, "run_times": {"relaxation_and_ground_state": ["The learned potential PET-OMat, first guess at the structure, which DFT may not use (8 atoms): 6 s on 4 vCPUs (AMD EPYC).", "r²SCAN+rVV10 single point, 2 runs (8 atoms): 17 s (120 k-points, light settings) and 29 s (36 k-points, spin-polarised) on 4 vCPUs (Intel Xeon).", "r²SCAN+rVV10 single point (16 atoms, 64 k-points, spin-polarised, light settings): 13 s on 16 vCPUs (Intel Xeon).", "r²SCAN+rVV10 relaxation, 3 runs (spin-polarised): from 2.9 min (8 atoms, 144 k-points, 8 steps) to 11 min (16 atoms, 72 k-points, 5 steps) on 16 vCPUs (Intel Xeon), summing to 21 min.", "r²SCAN+rVV10 single point, 11 runs (spin-polarised): from 24 s (8 atoms, 128 k-points, light settings) to 12 min (16 atoms, 64 k-points, light settings) on 16 vCPUs, summing to 36 min.", "r²SCAN+rVV10 single point (16 atoms, 168 k-points, spin-polarised): 11 min on 32 vCPUs (Intel Xeon).", "r²SCAN+rVV10 single point with band energies (16 atoms, 168 k-points, bands at 148 k-points, spin-polarised): 9.6 min on 16 vCPUs (Intel Xeon).", "r²SCAN+rVV10 single point with density of states (16 atoms, 48 k-points, 384-point k-mesh for the density of states, spin-polarised): 1.7 min on 16 vCPUs (Intel Xeon).", "r²SCAN+rVV10+SOC single point with density of states (16 atoms, 48 k-points, 384-point k-mesh for the density of states): 25 min on 16 vCPUs (Intel Xeon).", "Together these used 31 vCPU-hours."]}}